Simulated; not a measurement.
{"formula": "SrSn2O3", "space_group": "Pcca", "property": "band gap", "method": {"name": "HSE06, without phonons or spin–orbit coupling, but for the values that name the coupling", "program": "dft", "known_error": "In our tests on 31 oxides and halides of Zn, Cd, Ga, In, Ge, Sn or Sb, HSE06's gap was nearly always narrower than the measured one, by 0.55 eV on average."}, "notes": ["HSE06's band edges were sought on its k-mesh, at points where the ground state's bands lie at or near their edges, and where its own levels pointed to a narrower gap. So a place that symmetry doesn't fix is usually taken from those bands, and is only rough.", "The change that spin–orbit coupling makes to the gap is from HSE06 made self-consistent with it.", "Coordinates of k are in the reciprocal axes of the conventional cell."], "structure": {"cell": {"a": 5.686, "b": 9.64, "c": 9.831}, "sites": [["Sr", "4d", 0.25, 0, 0.1241], ["Sn", "8f", 0.1326, 0.2878, 0.4097], ["O", "4c", 0, 0.164, 0.25], ["O", "8f", 0.0722, 0.1637, 0.9511]], "relaxed_in": "r²SCAN+rVV10", "starting_structure": "a calculated one from the Open Quantum Materials Database"}, "values": {"band_gap_eV": 2.76, "gap_type": "indirect", "valence_top_at": "Γ", "conduction_bottom_at": "near k = (0.4, 0, 0)", "least_direct_gap_eV": 2.99, "least_direct_gap_at": "near k = (0.38, 0.44, 0)", "band_gap_with_spin_orbit_eV": 2.76, "least_direct_gap_with_spin_orbit_eV": 2.99}, "ground_state": {"method": "r²SCAN+rVV10", "program": "dft", "energy_above_hull_meV_per_atom": 139, "band_gap_eV": 2.26, "band_gap_with_spin_orbit_eV": 2.25, "magnetic_order": "none"}, "run_times": {"this_property": ["HSE06 single point with band energies (24 atoms, 16 k-points, bands at 3 k-points): 43 s on 32 vCPUs (AMD EPYC).", "HSE06 single point with band energies (24 atoms, 12 k-points, bands at 2 k-points): 20 s on 16 vCPUs (AMD EPYC).", "HSE06+SOC single point with band energies (24 atoms, 12 k-points, bands at 2 k-points): 4.6 min on 8 vCPUs (AMD EPYC).", "Together these used 65 vCPU-minutes."]}}